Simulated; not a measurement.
{"formula": "K2WBr6", "space_group": "I4/m", "property": "refractive index and optical absorption", "method": {"name": "r²SCAN+U+rVV10 by independent particles, moved to HSE06's gap, without excitons, local fields, phonons or spin–orbit coupling", "program": "dft", "known_error": "We have no test on magnets, and in our tests on 54 other crystals with direct gaps over 1.2 eV, it missed the refractive index measured below the gap by 3% on average."}, "notes": ["In a magnet one shift for all transitions is crude, and those within an ion's own shell, which colour many such crystals, are missing. If p, d or f levels of W form a band edge, spin–orbit coupling mixes them, which can brighten a weak or forbidden transition, though not one that parity forbids, and can shrink the spread between polarisations.", "Spin–orbit coupling, which is left out, may change the gap and this spectrum.", "The onsets share the error of HSE06's gap. In our one test on a magnet of a 4d or 5d metal HSE06's gap was about 2 eV wider than the measured one, and in 44 magnetic insulators of 3d metals it missed by 0.7 eV on average.", "The remaining notes are on the crystal's structure and ground state.", "The magnetic orders were compared without spin–orbit coupling, which is strong on W, and can change which is lowest.", "r²SCAN+U+rVV10 can choose the wrong magnetic order, or give one to a crystal that really has none."], "caution": "The crystal's structure or ground state is in some doubt; see the notes after the results.", "values": {"refractive_index_at_long_wavelengths": 2.09, "electronic_permittivity": 4.35, "refractive_index_at_589_nm": 2.19, "refractive_index_at_589_nm_by_polarisation": {"across c": 2.3, "along c": 2.04}, "birefringence_at_long_wavelengths": 0.184, "birefringence_at_589_nm": 0.261, "abbe_number": null, "onset_of_direct_absorption_at_1_per_μm_eV": 1.67, "onset_above_band_gap_eV": 0.41, "onset_of_direct_absorption_at_10_per_μm_eV": 2.06, "direct_absorption_at_589_nm_per_μm": 14, "efficiency_of_an_ideal_solar_cell_0.5_μm_thick_by_direct_absorption_percent": 20.6}, "structure": {"cell": {"a": 7.025, "c": 11.175}, "sites": [["K", "4d", 0, 0.5, 0.25], ["W", "2a", 0, 0, 0], ["Br", "4e", 0, 0, 0.2329], ["Br", "8h", 0.1928, 0.3047, 0]], "relaxed_in": "r²SCAN+U+rVV10 (U = 3 eV on W)", "starting_structure": "a calculated one, made by putting other elements into a structure from the Materials Project or the Crystallography Open Database and relaxing it with the learned potential PET-OMat"}, "ground_state": {"method": "r²SCAN+U+rVV10", "program": "dft", "energy_above_hull_meV_per_atom": 0, "magnetic_order": "antiferromagnetic"}, "notes_on_the_results": {"notes": ["Every transition is moved down by 0.23 eV, which makes the least direct gap 1.28 eV, as in HSE06. That is also its band gap, to within 0.02 eV.", "The transition across r²SCAN+U+rVV10's least direct gap is forbidden or nearly so: its Kane energy 2|p|²/m is under 0.01 eV. The first transition at that point whose mean Kane energy is 1 eV or more lies 0.42 eV higher.", "Direct absorption that is under 1 per μm, but can still matter in a thick piece, begins at the least direct gap of 1.28 eV.", "Some polarisation reaches 1 per μm at 1.66 eV, and at 3.47 eV all of them do, a spread of 1.81 eV. By axis, it is first reached at 1.66 eV across c and 3.47 eV along c.", "Up to 8 eV, the mean ε₂, smoothed by 0.1 eV, has 5 peaks, of which the lowest in energy and the most prominent are 2.0 at 2.1 eV, 1.5 at 3.2 eV, 3.1 at 4.7 eV and 3.4 at 5.3 eV.", "Light of 589 nm lies above the direct gap, so the index there is the real part of a complex one, which we haven't tested and which can change fast with the wavelength. The mean index doesn't rise from 656 nm to 486, where it is 2.28 and 2.01, so it has no Abbe number.", "Sunlight (AM1.5G) offers 37.2 mA/cm² above the band gap of 1.26 eV, of which a film 500 nm thick on a mirror, with no reflection at its front, absorbs 23.6. With only the radiative loss of a perfect absorber with that gap, a film's efficiency would be 20.6%.", "The remaining notes are on the crystal's structure and ground state.", "The gap in r²SCAN+U+rVV10 may be too narrow, but a U on Mo or W can also open a gap in a crystal that is really a metal."]}, "run_times": {"this_property": ["HSE06 single point with band energies (18 atoms, 18 k-points, bands at 5 k-points, spin-polarised): 21 s on 16 vCPUs (AMD EPYC).", "HSE06 single point with band energies (18 atoms, 18 k-points, bands at 5 k-points, spin-polarised): 38 s on 32 vCPUs (Intel Xeon).", "PBEsol+U single point, 2 runs (18 atoms, 4 k-points, spin-polarised): 8 to 9 s each on 4 vCPUs (Intel Xeon).", "PBEsol+U search for the lowest filling of the orbitals (18 atoms, 4 k-points, spin-polarised, light settings): 48 s on 4 vCPUs (Intel Xeon).", "r²SCAN+U+rVV10 single point with independent-particle optics (18 atoms, 72 k-points, 181 bands, k·p interpolation between the k-points, spin-polarised): 81 s on 16 vCPUs (Intel Xeon).", "r²SCAN+U+rVV10 single point with independent-particle optics (18 atoms, 72 k-points, 1 k-point for the optics, 45 empty bands, spin-polarised): 23 s on 16 vCPUs (AMD EPYC).", "Together these used 58 vCPU-minutes."]}}